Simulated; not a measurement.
{"formula": "CsAg3S2", "space_group": "C2/m", "property": "spin–orbit splittings at the band edges", "method": {"name": "r²SCAN with spin–orbit coupling", "program": "dft", "known_error": "In our tests on 11 semiconductors with no atom heavier than tellurium, r²SCAN's split-off energies were typically 5% under the measured ones (in Carrier and Wei, arXiv:cond-mat/0403409), while its gaps are usually too narrow, and its spin splittings have had only one test against measurement (Sakano et al., arXiv:1205.3005)."}, "notes": ["The bands, and so the gap, were made self-consistent with spin–orbit coupling, with no atom moved.", "The crystal has an inversion, which with time reversal keeps every level twofold, so no band's spins are split.", "Coordinates of k are in the reciprocal axes of the conventional cell.", "The remaining notes are on the crystal's structure and ground state.", "A real form can lie above another if it is made at high pressure or temperature. DFT can also misrank two forms, as r²SCAN puts rutile above anatase, and hcp Co above bcc.", "r²SCAN puts Cu's and Ag's filled d levels too high, so such a compound's gap is typically 0.6 to 1.1 eV too narrow, and can close."], "values": {"r²SCAN_gap_without_the_coupling_eV": 0.75, "r²SCAN_gap_with_the_coupling_eV": 0.74, "valence_top_at": "zone-boundary point k = (1, 0, −0.5)", "conduction_bottom_at": "Γ", "valence_spin_splitting_meV": 0, "valence_spin_splitting_coefficient_α_eV_Å": 0, "conduction_spin_splitting_meV": 0, "conduction_spin_splitting_coefficient_α_eV_Å": 0}, "structure": {"cell": {"a": 16.147, "b": 4.325, "c": 9.118, "beta": 112.88}, "sites": [["Cs", "4i", 0.1343, 0, 0.0414], ["Ag", "4i", 0.0601, 0, 0.4056], ["Ag", "4i", 0.3104, 0, 0.5824], ["Ag", "4i", 0.4053, 0, 0.3561], ["S", "4i", 0.1918, 0, 0.689], ["S", "4i", 0.4769, 0, 0.7631]], "relaxed_in": "r²SCAN", "starting_structure": "a measured one from the Crystallography Open Database"}, "ground_state": {"method": "r²SCAN", "program": "dft", "energy_above_hull_meV_per_atom": 21, "magnetic_order": "none"}, "notes_on_the_results": {"notes": ["Without the coupling, neither edge is a threefold level that lies clear of the other bands, so no split-off energy is given.", "The remaining notes are on the crystal's structure and ground state.", "The crystal lies 21 meV per atom above another structure of this formula, one built by analogy with a form of CsAu₃S₂, in space group P-3m1."]}, "run_times": {"this_property": ["r²SCAN+SOC single point with band energies (12 atoms, 60 k-points, with a search for the band edges over many further k-points): 21 s on 16 vCPUs (AMD EPYC)."]}}